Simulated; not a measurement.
{"formula": "CaAgP", "space_group": "P-62m", "property": "point defect", "of": {"defect": "Sr on Ag's site"}, "method": {"name": "r²SCAN supercell at one k-point, searched from several starting structures in PBEsol, corrected for its size, and set against HSE06's band edges", "program": "VASP 6.6.1, with our DFT code for the band edges and the permittivity, and pydefect 0.10.1 for the correction", "known_error": "Twenty donors' levels were 0.15 eV from measured ones on average, but the seven deeper than 0.1 eV were 0.4 off and the worst 1.4; formation energies were 0.5 eV off for Schottky and Frenkel pairs, nearly all in halides, and a like calculation of neutral oxygen vacancies was 0.8 eV off; those tests had no host whose gap r²SCAN closes."}, "notes": ["Charges from +1 to −1 were calculated, in a supercell of 54 atoms whose images lie 10.9 Å apart. There, at one mean-value k-point, away from Γ, VASP relaxed eight defect structures with PBEsol, and then, with r²SCAN, the best at each charge that the defect held. A relaxation stops, often at its first step in the second functional, once it is predicted to gain under 4 meV more in the first or 8 meV in the second, and that gain is counted. One that runs out of steps may have up to 50 meV left. The size correction (after Kumagai and Oba) uses a static permittivity of 18 to 25 by axis, from our DFT code's perturbation theory with r²SCAN. That functional gives this crystal next to no gap, so the permittivity is a rough one, from a coarse k-mesh that avoids the points of high symmetry."], "caution": "Some of these results are doubtful; see the notes after them.", "values": {"host_band_gap_eV": 0.15, "stable_charges": [1, 0], "transition_levels": [{"charges": "+1/0", "above_valence_band_eV": 0.15, "below_conduction_band_eV": 0.01, "kind": "shallow donor"}], "formation_energy_with_fermi_level_at_valence_band_top_eV": {"+1": 1.85, "0": 1.99}, "formation_energy_with_fermi_level_in_mid_gap_eV": 1.92, "growth_for_these_energies": {"favours_the_defect": "most", "chemical_potentials_from_elements_at_0_K_eV": {"Sr": -1.54, "Ag": 0.0}, "in_equilibrium_with": ["elemental Ag", "solid Ca₄P₃ (structure by analogy)", "solid SrAgP from the Materials Project"]}}, "structure": {"cell": {"a": 7.031, "c": 4.184}, "sites": [["Ca", "3f", 0.4119, 0, 0], ["Ag", "3g", 0.7482, 0, 0.5], ["P", "1a", 0, 0, 0], ["P", "2d", "1/3", "2/3", 0.5]], "relaxed_in": "r²SCAN", "starting_structure": "a measured one from the Crystallography Open Database"}, "ground_state": {"method": "r²SCAN", "program": "our DFT code", "energy_above_hull_meV_per_atom": 0, "magnetic_order": "none"}, "notes_on_the_results": {"notes": ["Aligned by the mean electrostatic potential, HSE06's valence-band top lies 0.21 eV below r²SCAN's, and its conduction-band bottom 0.06 eV below r²SCAN's, whose gap is 0.01 eV with the supercell's settings. Since its bands meet or nearly do, r²SCAN's edges needn't be the same states as HSE06's, so whatever rests on them is rough. Unless it is said below, a deep level stays put while those edges move, so its depth changes by that edge's shift.", "The level (+1/0) is shallow: no deeper state of its electron was found by a search that began in PBEsol, and a hydrogen-like model with a calculated band mass of 0.18 free-electron masses binds it by under 0.01 eV.", "At a charge of +1, it has 4 P at 2.80 to 2.85 Å, 2 Ag at 3.09 Å and 6 Ca at 3.36 to 3.41 Å, where Ag had 4 P at 2.68 to 2.74 Å, 2 Ag at 3.07 Å and 6 Ca at 3.16 to 3.28 Å.", "At a charge of −1 the extra electrons spread widely from each of the search's usual starting structures that settled in PBEsol, whose conduction band lies too low. So three distorted starting structures were relaxed again at a k-point where that band lies 0.14 eV higher. None gave a settled structure with those electrons localised in the gap. A DX centre isn't ruled out.", "With so narrow a gap in r²SCAN the bands are far from parabolic, so the band mass is rough, and so is a shallow level's depth. Only the nearest neighbours are listed, so longer bonds may be left out.", "The remaining notes are on the crystal's structure and ground state.", "The ground state's bands, in r²SCAN, touch or overlap only slightly, and that functional can close a real gap."]}, "run_times": {"this_property": ["Our DFT code, r²SCAN single point (9 atoms, 96 k-points): 9 s on 4 vCPUs (AMD EPYC).", "Our DFT code, HSE06 single point with band energies, 3 runs (9 atoms, 112 k-points): from 54 s (bands at 1 k-point) to 71 s (bands at 3 k-points) on 16 vCPUs (AMD EPYC), summing to 3.1 min.", "Our DFT code, r²SCAN single point with band energies (9 atoms, 112 k-points, bands at 4 k-points): 10 s on 4 vCPUs (AMD EPYC).", "Our DFT code, r²SCAN DFPT permittivity and Born charges with their ground state (9 atoms, 54 k-points): 4.7 min on 4 vCPUs (AMD EPYC).", "Our DFT code, r²SCAN DFPT Γ-point phonons with their ground state (9 atoms, 54 k-points): 16 min on 4 vCPUs (AMD EPYC).", "pydefect, finite-size charge corrections, 7 runs: 3 s each on 4 vCPUs (AMD EPYC), summing to 21 s.", "Its runs, timed or not, include those on the perfect crystal, and any on an element, but not those behind its hull of competing phases."]}}